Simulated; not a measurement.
{"formula": "Ca3SiO5", "space_group": "R3m", "property": "relaxed structure and formation energy", "method": {"name": "r²SCAN", "program": "dft", "known_error": "On oxides and halides in our tests, it missed measured formation enthalpies by 0.07 eV per atom and volumes by 1% on average. Its competing phases and elements may have used one too. Put on one zero, their energies agreed within 0.13 meV per atom in nine of ten, but about one magnetic run in fifty ended in another state."}, "notes": ["A learned potential took the relaxation's first steps, and DFT finished it. No distortion of lower symmetry was looked for, except any that an order of spins or orbitals brings, so the crystal may be unstable against one.", "The hull is built from a list of measured and predicted phases of these elements, in the same method. Most of those were relaxed by a learned potential and then loosely by DFT, which in a few left the potential's cell as it was.", "A label such as Ca1 counts that element's sites, in the structure's order.", "The formation energy is relative to fcc Ca, diamond Si and O₂ molecules.", "The relaxed crystal is itself among the listed phases, one from the Materials Project.", "The gap in r²SCAN is typically 20 to 30% too narrow, by our tests."], "values": {"formation_energy_eV_per_atom": -3.251, "energy_above_hull_meV_per_atom": 52, "cohesive_energy_eV_per_atom": 6.04, "band_gap_eV": 3.82, "gap_is_direct": true, "least_direct_gap_eV": 3.82, "density_g_per_cm3": 3.09, "volume_Å3_per_atom": 13.62, "magnetic_order": "none", "dimensions_of_bonding": 3, "is_polar": true, "nearest_neighbours_Å": {"Si–O": 1.62, "Ca–O": 2.31}, "neighbours": {"Ca1": "6 O at 2.31 to 2.46 Å", "Ca2 and Ca3": "6 O at 2.34 to 2.49 Å [more O from 3.27 Å]", "Si1, Si2 and Si3": "4 O at 1.62 to 1.66 Å [SiO₄ tetrahedron]", "O1 and O5": "6 Ca at 2.37 to 2.44 Å", "O2, O3, O4, O7, O8 and O9": "1 Si at 1.62 to 1.66 Å and 3 Ca at 2.34 to 2.49 Å", "O6": "6 Ca (3 at 2.31 and 3 at 2.34 Å)"}, "shortest_distances_of_other_pairs_Å": {"Ca–Ca": 3.21, "Ca–Si": 3.45}, "lowest_mixture_of_other_formulas": [{"formula": "Ca2SiO4", "space_group": "Pnma", "share_of_atoms": 0.778, "formation_energy_eV_per_atom": -3.327, "structure_is_from": "the Materials Project"}, {"formula": "CaO", "space_group": "Fm-3m", "share_of_atoms": 0.222, "formation_energy_eV_per_atom": -3.219, "structure_is_from": "the Materials Project"}], "energy_above_that_mixture_meV_per_atom": 52}, "measured": ["Measured: density 3.139 g/cm³ (hatrurite, 298 K).", "Measured: density 3.02 g/cm³ (hatrurite).", "Measured: density 3.02 g/cm³ (hatrurite, X-ray density).", "Measured: formation enthalpy -2929 kJ/mol (hatrurite, 298 K).", "Measured: formation enthalpy -700.6 kcal/mol, or -3.376 eV/atom (hatrurite).", "Measured: formation enthalpy -700.6 kcal/mol (hatrurite).", "Measured: volume 13.10 Å³/atom (diffraction)."], "structure": {"cell": {"a": 7.118, "c": 25.142}, "sites": [["Ca", "9b", 0.1505, 0.8495, 0], ["Ca", "9b", 0.1663, 0.8337, 0.7769], ["Ca", "9b", 0.1828, 0.8172, 0.5547], ["Si", "3a", 0, 0, 0.2239], ["Si", "3a", 0, 0, 0.4379], ["Si", "3a", 0, 0, 0.6587], ["O", "3a", 0, 0, 0.059], ["O", "3a", 0, 0, 0.1595], ["O", "3a", 0, 0, 0.3721], ["O", "3a", 0, 0, 0.5928], ["O", "3a", 0, 0, 0.8294], ["O", "3a", 0, 0, 0.945], ["O", "9b", 0.1239, 0.8761, 0.6815], ["O", "9b", 0.125, 0.875, 0.4599], ["O", "9b", 0.208, 0.792, 0.9109]], "relaxed_in": "r²SCAN", "before_relaxation": {"source": "a calculated one from the Materials Project", "space_group": "R3m", "cell": {"a": 7.18, "c": 25.465}, "sites": [["Ca", "9b", 0.1504, 0.8496, 0], ["Ca", "9b", 0.1666, 0.8334, 0.777], ["Ca", "9b", 0.183, 0.817, 0.5547], ["Si", "3a", 0, 0, 0.2241], ["Si", "3a", 0, 0, 0.4382], ["Si", "3a", 0, 0, 0.6592], ["O", "3a", 0, 0, 0.0595], ["O", "3a", 0, 0, 0.1598], ["O", "3a", 0, 0, 0.3726], ["O", "3a", 0, 0, 0.5934], ["O", "3a", 0, 0, 0.8298], ["O", "3a", 0, 0, 0.9452], ["O", "9b", 0.1241, 0.8759, 0.6821], ["O", "9b", 0.1252, 0.8748, 0.4603], ["O", "9b", 0.2078, 0.7922, 0.9112]]}}, "notes_on_the_results": {"notes": ["Through their 6 O, Ca1 and Ca3 each share faces with 2 Ca, edges with 4 Ca, and corners with 4 Ca (Ca–O–Ca 105 to 179°) and 4 Si. Through its 6 O, Ca2 shares edges with 8 Ca, and corners with 2 Ca (Ca–O–Ca 173 to 174°) and 4 Si. Through its 4 O, each Si shares corners with 12 Ca.", "Another structure of this formula, one from the Materials Project in space group P-1, lies 36 meV per atom below the crystal. That structure has a formation energy of −3.287 eV per atom and 13.4 Å³ per atom, and is listed with 162 atoms in its primitive cell. On its own mesh of k-points, that structure's gap is 4.3 eV in r²SCAN.", "No moments survive from a start with parallel spins.", "The band gap is direct, at Γ."]}, "run_times": {"relaxation_and_ground_state": ["r²SCAN single point (27 atoms, 25 k-points, spin-polarised): 26 s on 4 vCPUs (AMD EPYC).", "r²SCAN single point (27 atoms, 128 k-points): 15 s on 16 vCPUs (AMD EPYC).", "r²SCAN relaxation (27 atoms, 25 k-points, 4 steps): 12 s on 16 vCPUs (Intel Xeon).", "r²SCAN single point with band energies (27 atoms, 25 k-points, bands at 39 k-points): 15 s on 16 vCPUs (AMD EPYC).", "r²SCAN single point with band energies (27 atoms, 25 k-points, bands at 3 k-points): 15 s on 4 vCPUs (AMD EPYC).", "Together these used 14 vCPU-minutes."]}}